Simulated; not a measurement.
{"formula": "NaRaY(BO3)2", "space_group": "R-3", "property": "electric field gradients and quadrupole couplings", "method": {"name": "r²SCAN", "program": "dft", "known_error": "In our tests on 74 crystals, 83 quadrupole couplings of various elements lay typically 10% from the measured ones, and within 25% four times in five, though small ones can be far off."}, "notes": ["The gradients are for atoms at rest. Vzz is the tensor's principal value of largest size. A coupling is the size of eQVzz/h, for the isotope's tabulated quadrupole moment Q (Stone, IAEA, INDC(NDS)-0833, 2021). A site's number counts its element's sites in the structure's order.", "We haven't compared a gradient at Ra with measurement, so the known error doesn't cover it.", "The values leave out spin–orbit coupling.", "The remaining notes are on the crystal's structure and ground state.", "Nearly all the compounds of Ra from which the hull is built are copies of like elements' compounds, so a missing competing phase is likelier than usual.", "The gap in r²SCAN is typically 20 to 30% too narrow, by our tests."], "caution": "Some of these results are doubtful; see the notes after them.", "structure": {"cell": {"a": 5.388, "c": 36.973}, "sites": [["Na", "6c", 0, 0, 0.1242], ["Ra", "6c", 0, 0, 0.3984], ["Y", "3a", 0, 0, 0], ["Y", "3b", 0, 0, 0.5], ["B", "6c", 0, 0, 0.2045], ["B", "6c", 0, 0, 0.2959], ["O", "18f", 0.039, 0.5193, 0.3712], ["O", "18f", 0.0449, 0.4612, 0.8707]], "relaxed_in": "r²SCAN", "starting_structure": "a guess, made by putting other elements into another crystal's structure, with its cell estimated from like compounds, by learned potentials and a fit to DFT's volumes"}, "values": {"sites": {"Na": {"Vzz_1e21_V_per_m2": 2.29, "asymmetry": 0.0, "isotope": "23Na", "quadrupole_coupling_size_MHz": 5.75, "highest_NQR_line_MHz": 2.87}, "Ra": {"Vzz_1e21_V_per_m2": 23.8, "asymmetry": 0.0}, "Y1": {"Vzz_1e21_V_per_m2": -4.4, "asymmetry": 0.0}, "Y2": {"Vzz_1e21_V_per_m2": -1.85, "asymmetry": 0.0}, "B1": {"Vzz_1e21_V_per_m2": 2.68, "asymmetry": 0.0, "Vzz_axis": "along c", "isotope": "11B", "quadrupole_coupling_size_MHz": 2.63, "highest_NQR_line_MHz": 1.32}, "B2": {"Vzz_1e21_V_per_m2": 2.71, "asymmetry": 0.0, "Vzz_axis": "along c", "isotope": "11B", "quadrupole_coupling_size_MHz": 2.66, "highest_NQR_line_MHz": 1.33}, "O1": {"Vzz_1e21_V_per_m2": -5.42, "asymmetry": 0.61, "isotope": "17O", "quadrupole_coupling_size_MHz": 3.35, "highest_NQR_line_MHz": 0.946}, "O2": {"Vzz_1e21_V_per_m2": -5.71, "asymmetry": 0.84, "isotope": "17O", "quadrupole_coupling_size_MHz": 3.54, "highest_NQR_line_MHz": 0.961}}}, "ground_state": {"method": "r²SCAN", "program": "dft", "energy_above_hull_meV_per_atom": 6, "magnetic_order": "none"}, "notes_on_the_results": {"notes": ["By Löwdin's projections, B1's p orbital along the axis of Vzz holds 0.55 electrons, and the two across it 0.64 each on average; B2's p orbital along the axis of Vzz holds 0.55 electrons, and the two across it 0.65 each on average. These counts move charge from anions to cations, so they compare only between sites with like neighbours, and to about 0.03 electron. In our tests an imbalance of under 0.2 electron followed the gradient poorly.", "Where the asymmetry is near 1, Vzz's sign and axis say little."]}, "run_times": {"this_property": ["r²SCAN single point with electric field gradients (22 atoms, 121 k-points): 14 s on 16 vCPUs (AMD EPYC).", "r²SCAN single point (22 atoms, 121 k-points): 14 s on 16 vCPUs (Intel Xeon).", "Together these used 7.5 vCPU-minutes."]}}